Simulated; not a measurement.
{"formula": "BaGeV2O8", "space_group": "P-3", "property": "lattice thermal conductivity", "of": {"temperature_K": 300}, "method": {"name": "the phonons' Boltzmann equation with three-phonon, four-phonon and isotope scattering, and wave-like tunnelling between branches, on forces from r²SCAN", "program": "The DFT code, phono3py 4.13 and FourPhonon 1.3, with our own scripts for the force constants", "known_error": "In our test of r²SCAN near 300 K on 44 crystals that are bonded in three dimensions, it lay typically 13% above single crystals' measured values and 50% above polycrystals', and one in ten was off by a factor of 2."}, "notes": ["The crystal is taken as perfectly ordered, and any mixing of its elements on one kind of site, as in a solid solution, would usually lower the conductivity, and greatly if their masses differ widely.", "The conductivity is a mean over directions, for the perfect lattice as it is at 0 K, whether or not that survives to this temperature.", "The force constants were fitted to the forces in 118 randomly displaced supercells, with Born charges found by perturbation theory with r²SCAN.", "The strongest bonds set the cubic forces' share, which says little of a loosely held atom.", "The carriers' medians are weighted by the heat that each mode carries, and that of the free path needn't be the product of the other two. These medians follow whichever modes still carry the heat, so more scattering can raise them.", "Branches are counted from the lowest at each wavevector.", "The phonons' mesh has 847 wavevectors, and a listed mode's share of the heat is that of all its equivalent wavevectors together. The modes nearest Γ also stand for the longer waves that the mesh misses, so their shares, and those of the lowest frequencies, depend on the mesh.", "Tunnelling between branches is in the conductivity, and is left out of the shares of the heat and of the medians.", "An element's sites are numbered in the order in which the structure lists them.", "Wavevectors q are in the reciprocal axes of the conventional cell.", "The remaining notes are on the crystal's structure and ground state.", "In our tests on thirteen oxides of pentavalent V, the gap in r²SCAN was from 13% narrower than the measured one to 30% wider, and more often wider."], "values": {"conductivity_W_per_m_K": 2.5, "conductivity_by_axis_W_per_m_K": {"a": 2.8, "b": 2.8, "c": 1.8}, "isotopically_pure_conductivity_W_per_m_K": 2.5, "conductivity_in_100_nm_grains_W_per_m_K": 2.0, "conductivity_by_axis_within_one_100_nm_grain_W_per_m_K": {"a": 2.4, "b": 2.4, "c": 1.4}, "frequency_below_which_heat_is_carried_in_100_nm_grains_cm-1": {"50%": 97, "90%": 368}, "percent_of_heat_by_the_lowest_three_branches_in_100_nm_grains": 44, "lattice_thermal_diffusivity_mm2_per_s": 1.2, "isochoric_heat_capacity_MJ_per_m3_K": 2.12, "heat_carriers": {"median_free_path_nm": 4.4, "median_speed_km_per_s": 2.4, "median_lifetime_ps": 2.7, "percent_of_heat_capacity_that_carries_half_the_heat": 2.7}, "frequency_below_which_heat_is_carried_cm-1": {"50%": 67, "90%": 354}, "percent_of_heat_by_frequency_cm-1": {"0 to 50": 43, "50 to 100": 17, "100 to 150": 12, "150 to 200": 4, "200 to 250": 5, "250 to 300": 4, "300 to 350": 4, "350 to 400": 5, "400 to 450": 2, "over 450": 4}, "percent_of_heat_by_branch": {"1": 18, "2": 17, "3": 19, "4": 4, "5": 6, "6": 3, "7 to 36": 33}, "modes_that_carry_the_most_heat": [{"branch": 3, "at": "q = (1/11, 0, 0)", "equivalent_wavevectors": 6, "frequency_cm-1": 29, "speed_km_per_s": 4.3, "lifetime_ps": 22, "percent_of_heat": 5.9}, {"branch": 1, "at": "q = (1/11, 0, 0)", "equivalent_wavevectors": 6, "frequency_cm-1": 20, "speed_km_per_s": 3.0, "lifetime_ps": 42, "percent_of_heat": 5.4}, {"branch": 2, "at": "q = (1/11, 0, 0)", "equivalent_wavevectors": 6, "frequency_cm-1": 21, "speed_km_per_s": 3.2, "lifetime_ps": 33, "percent_of_heat": 4.8}, {"branch": 1, "at": "q = (0, 1/11, 1/7)", "equivalent_wavevectors": 6, "frequency_cm-1": 24, "speed_km_per_s": 2.5, "lifetime_ps": 28, "percent_of_heat": 2.2}, {"branch": 2, "at": "q = (0, 1/11, 1/7)", "equivalent_wavevectors": 6, "frequency_cm-1": 30, "speed_km_per_s": 2.9, "lifetime_ps": 20, "percent_of_heat": 2.1}, {"branch": 3, "at": "q = (0, 0, 1/7)", "equivalent_wavevectors": 2, "frequency_cm-1": 31, "speed_km_per_s": 4.7, "lifetime_ps": 18, "percent_of_heat": 2.1}, {"branch": 1, "at": "q = (1/11, 0, 1/7)", "equivalent_wavevectors": 6, "frequency_cm-1": 24, "speed_km_per_s": 2.5, "lifetime_ps": 26, "percent_of_heat": 2.0}, {"branch": 3, "at": "q = (0, 1/11, 1/7)", "equivalent_wavevectors": 6, "frequency_cm-1": 44, "speed_km_per_s": 4.4, "lifetime_ps": 7.3, "percent_of_heat": 1.8}], "heat_capacity_weighted_anharmonic_linewidth_percent_of_frequency": 3.2, "cubic_forces_at_classical_thermal_displacements_percent_of_harmonic": 14, "four_phonon_percent_of_heat_carrying_phonons_scattering": 14, "tunnelling_percent_of_conductivity": 15}, "structure": {"cell": {"a": 5.218, "c": 7.249}, "sites": [["Ba", "1a", 0, 0, 0], ["Ge", "1b", 0, 0, 0.5], ["V", "2d", "1/3", "2/3", 0.2788], ["O", "2d", "1/3", "2/3", 0.0511], ["O", "6g", 0.0682, 0.3138, 0.3438]], "relaxed_in": "r²SCAN", "starting_structure": "a calculated one from the Alexandria database"}, "ground_state": {"method": "r²SCAN", "program": "dft", "energy_above_hull_meV_per_atom": 0, "magnetic_order": "none"}, "notes_on_the_results": {"notes": ["The conductivity would be 15% higher without four-phonon scattering, and unchanged in the relaxation-time approximation.", "Our own correction for the longest sound waves, which phono3py's mesh samples poorly, gives 11% of the conductivity.", "The grains' walls are taken to scatter every phonon. The conductivity in grains includes 0.37 W/(m K) of tunnelling, which was calculated again with the walls' scattering added to the modes' widths. The values by axis within one grain include tunnelling.", "Tunnelling isn't calculated again for the mean values without four-phonon scattering and with one isotope of each element, but is held at 0.37 W/(m K).", "By the fitted force constants, the lowest optical mode at Γ is 77 cm⁻¹, moving the atoms mostly perpendicular to c, with 68% of its kinetic energy on Ba, 14% on O and 10% on Ge; and the lowest mode of the waves that double the cell, at L, is 48 cm⁻¹, moving the atoms mostly perpendicular to c, with 76% of its kinetic energy on Ba and 17% on O (16% on O2). A mode can be low because its atoms are heavy, so these shares needn't show which atom is held most loosely.", "A separate calculation of its harmonic spectrum, by frozen waves, found no imaginary mode at its own wavevectors."]}, "run_times": {"this_property": ["Drawing of randomly displaced supercells: 1 s on 4 vCPUs (AMD EPYC).", "r²SCAN single point, 74 runs: from 18 s (36 atoms, 6 k-points) to 33 s (48 atoms, 2×2×2 k-mesh) on 4 vCPUs (Intel Xeon), summing to 32 min.", "r²SCAN single point, 48 runs (60 atoms): from 5 s (6 k-points) to 22 s (2×2×2 k-mesh) on 16 vCPUs, summing to 9.2 min.", "r²SCAN DFPT permittivity and Born charges with their ground state (12 atoms, 72 k-points, further k-points of its own for the field's response): 10 s on 16 vCPUs (Intel Xeon).", "phono3py and FourPhonon, phonon Boltzmann transport with three-phonon scattering and randomly sampled four-phonon processes, after a fit of force constants to given forces (12 atoms, 847 three-phonon q-points): 5.2 min on 16 vCPUs (AMD EPYC).", "Together these used 6.0 vCPU-hours."]}}